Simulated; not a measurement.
{"formula": "FeGe4P4", "space_group": "P1", "property": "band gap under pressure", "method": {"name": "r²SCAN, from cells of slightly less and more volume with the shape and atoms relaxed, at 0 K", "program": "dft", "known_error": "In our tests of r²SCAN on nine mostly stiff crystals without moments, the gap's dE/d ln V was on average 1.0 eV from the measured one and its dE/dP 7 meV per GPa, though a soft crystal's error per GPa can be many times that."}, "notes": ["The remaining notes are on the crystal's structure and ground state.", "r²SCAN puts the magnetic metals Cr, Fe and Co too low in energy beside many of their compounds, so one that has been made can seem unstable, most of all where that element is among its competing phases."], "structure": {"cell": {"a": 5.015, "b": 5.696, "c": 6.232, "alpha": 85.43, "beta": 68.57, "gamma": 70.45}, "sites": [["Fe", "1a", 0, 0, 0], ["Ge", "1a", 0.2385, 0.3273, 0.4275], ["Ge", "1a", 0.3456, 0.5839, 0.8851], ["Ge", "1a", 0.6757, 0.7654, 0.2153], ["Ge", "1a", 0.8419, 0.963, 0.6921], ["P", "1a", 0.1503, 1.0018, 0.3008], ["P", "1a", 0.3185, 0.2039, 0.7722], ["P", "1a", 0.6429, 0.3807, 0.1135], ["P", "1a", 0.761, 0.6288, 0.5624]], "relaxed_in": "r²SCAN", "starting_structure": "a calculated one from the Alexandria database"}, "values": {"gap_slope_with_pressure_meV_per_GPa": 17.1, "gap_slope_with_log_volume_eV": -1.77, "least_direct_gap_slope_with_log_volume_eV": -3.16, "hydrostatic_bulk_modulus_GPa": 103}, "ground_state": {"method": "r²SCAN", "program": "dft", "energy_above_hull_meV_per_atom": 72, "band_gap_eV": 1.09, "magnetic_order": "none"}, "notes_on_the_results": {"notes": ["With 2% less and more volume (steps of 0.02 in ln V), and the shape and atoms relaxed, the pressure changes by +2.16 and −1.97 GPa, which is a bulk modulus of 103 GPa. Each 1% of volume changes a by 0.32%, b by 0.34% and c by 0.33%, and the angles too.", "The r²SCAN gap changes by +36 meV when squeezed and by −35 meV when stretched, so dE/d ln V is −1.77 eV and dE/dP is 17.1 meV per GPa.", "The least direct gap changes by +65 meV when squeezed and by −62 meV when stretched, so its dE/d ln V is −3.16 eV and its dE/dP is 30.6 meV per GPa.", "The remaining notes are on the crystal's structure and ground state.", "At its size, the gap in r²SCAN is typically 20 to 40% too narrow, by our tests, and can be under half the real one."]}, "run_times": {"this_property": ["r²SCAN relaxation in a fixed cell, 9 runs (9 atoms, 280 k-points): from 13 s (1 step) to 42 s (4 steps) on 16 vCPUs (AMD EPYC), summing to 4.0 min.", "r²SCAN single point with band energies (9 atoms, 75 k-points, bands at 106 k-points): 25 s on 4 vCPUs (AMD EPYC).", "r²SCAN single point with band energies, 2 runs (9 atoms, 75 k-points, bands at 120 k-points): 11 to 12 s each on 16 vCPUs (AMD EPYC).", "Together these used 72 vCPU-minutes."]}}